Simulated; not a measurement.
{"formula": "La2Pd6Zn", "space_group": "P-3m1", "property": "electron–phonon coupling and superconductivity", "method": {"name": "Harmonic phonons and their coupling to the electrons by linear response in r²SCAN, without spin–orbit coupling, and then the isotropic Eliashberg equations, with an assumed μ* of 0.13, the conventional value (arXiv:cond-mat/9604124), which we take at the phonons' root mean square energy", "program": "dft", "known_error": "In our tests on 39 superconductors it gave 0.3 to 5.5 times the measured transition temperature, and typically 1.3 times, on 20 its λ was typically 1.5 times the value inferred from experiment, and a few metals that hardly superconduct, or don't, got transitions of up to 12 K."}, "notes": ["The mesh of phonons stands for a supercell 12 Å wide. The electrons' smearing of 0.4 eV, with which the phonons were calculated, can hide a weak charge-density wave. For the sums over the Fermi surface, the phonons and their coupling were interpolated onto a much denser mesh.", "A transition temperature of zero means that none was found down to 0.1 K."], "caution": "Some of these results are doubtful; see the notes after them.", "values": {"electron_phonon_coupling_lambda": 0.16, "lambda_by_the_element_that_moves": {"La": 0.05, "Pd": 0.1, "Zn": 0.01}, "three_lowest_branches_share_of_lambda_percent": 20, "most_strongly_coupled_share_of_the_zone_that_gives_half_of_lambda_percent": 40, "superconducting_temperature_K": 0.0, "superconducting_temperature_at_other_mu_star_K": {"0.10": 0, "0.16": 0}, "superconducting_temperature_anisotropic_K": 0.0, "sommerfeld_coefficient_with_phonon_enhancement_mJ_per_K2_per_mol_of_formula_units": 6.4, "states_of_both_spins_at_fermi_level_per_eV_per_atom": 0.26, "plasma_energy_eV": 3.8, "root_mean_square_fermi_speed_1e6_m_per_s": 0.64, "coupling_weighted_logarithmic_mean_phonon_energy_meV": 11, "coupling_weighted_root_mean_square_phonon_energy_meV": 13, "lambda_times_mean_square_phonon_energy_meV2": 28, "phonon_energy_below_which_half_of_lambda_lies_meV": 11, "highest_phonon_energy_meV": 32}, "structure": {"cell": {"a": 5.76, "c": 5.927}, "sites": [["La", "2d", "1/3", "2/3", 0.1935], ["Pd", "6i", 0.1717, 0.8283, 0.6888], ["Zn", "1a", 0, 0, 0]], "relaxed_in": "r²SCAN", "starting_structure": "a calculated one from the Alexandria database"}, "ground_state": {"method": "r²SCAN", "program": "dft", "energy_above_hull_meV_per_atom": 19, "magnetic_order": "none"}, "notes_on_the_results": {"notes": ["With an eighth of the points on the mesh for the Fermi surface, λ comes out within 1%. The full mesh's density of states is within 3% of the converged one. The phonons' own mesh wasn't refined. The phonons were calculated directly at none of the wavevectors that would double the primitive cell, so an instability there could be missed."]}, "run_times": {"this_property": ["r²SCAN single point, 2 runs (9 atoms): 7 s (4×4×4 k-mesh) and 12 s (675 k-points) on 4 vCPUs.", "r²SCAN relaxation (9 atoms, 336 k-points, 2 steps): 18 s on 4 vCPUs (Intel Xeon).", "r²SCAN DFPT electron–phonon coupling with its ground state, Boltzmann resistivity and Eliashberg equations (9 atoms, 243 k-points, 9-point q-mesh, 4,608-point fine k- and q-mesh): 20 min on 60 vCPUs (AMD EPYC).", "Together these used 20 vCPU-hours."]}}